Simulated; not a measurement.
{"formula": "NaClO3", "space_group": "P2_13", "property": "the elastic constants, and the bulk, shear and Young's moduli", "method": {"name": "small strains, starting from the crystal as relaxed in revPBE+D3", "program": "our DFT code", "run_in": "revPBE+D3", "as_run": ["Our DFT code strained the relaxed crystal, in revPBE+D3."], "in_general": "The cell is strained slightly along each independent direction, its atoms are relaxed, and the elastic constants are read from the stresses, in the ground state's own method and magnetic order. The moduli are Hill's means for a dense polycrystal at 0 K. They say how a perfect crystal gives at first, and nothing of when it yields or breaks. Our DFT code, VASP or ABINIT gives the forces and stresses, and our own scripts fit the constants to them. Outside our DFT code they also relax the atoms, and they correct VASP's stress for its cutoff."}, "notes": ["Our DFT code strained the relaxed crystal, in revPBE+D3."], "structure": {"cell": {"a": 6.629}, "sites": [["Na", "4a", 0.068, 0.068, 0.068], ["Cl", "4a", 0.4165, 0.4165, 0.4165], ["O", "12b", -0.0001, 0.1983, 0.4044]], "relaxed_in": "revPBE+D3", "starting_structure": "a measured one from the Crystallography Open Database"}, "values": {"bulk_modulus_in_GPa": 27, "shear_modulus_in_GPa": 14, "Young's_modulus_in_GPa": 36}, "notes_on_the_results": {"notes": ["Elastic constants in GPa (atoms relaxed under strains of about 1%): C₁₁ = 52.4, C₁₂ = 14.0, C₄₄ = 11.6.", "A polycrystal, by Hill's mean: bulk modulus 26.8 GPa, shear modulus 14.2 GPa, Young's modulus 36.2 GPa, Poisson's ratio 0.27."]}, "run_times": {"this_calculation": ["Our DFT code, revPBE+D3 relaxation in a fixed cell for the elastic constants, 2 runs (20 atoms, 54 k-points, 8 steps): 25 to 51 s each on 16 vCPUs (AMD EPYC).", "Our DFT code, revPBE+D3 relaxation in a fixed cell for the elastic constants (20 atoms, 54 k-points, 3 steps): 14 s on 4 vCPUs (AMD EPYC).", "Together these used 21 vCPU-minutes."]}}